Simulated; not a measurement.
{"formula": "CuAl2", "space_group": "I4/mcm", "property": "dilute substitutional solute", "of": {"solute": "Te"}, "method": {"name": "r²SCAN supercell, relaxed in a fixed cell and corrected for its strain", "program": "dft", "known_error": "In pure non-magnetic metals, plain r²SCAN missed 22 measured heats of solution by 0.13 eV on average and up to 0.5, 32 changes of volume by 0.6 Å³ and up to 3.8, with transition metals' the worst, and 18 bindings with a vacancy by 0.07 eV and up to 0.2, and all three heats at saturation were 0.3 to 0.7 eV too high; no compound was checked."}, "notes": ["One atom of Te took the place of one of Al or Cu in a supercell of 48 atoms that repeats every 9.6 Å, and the atoms were relaxed in the fixed cell. Each of two unlike sites was calculated.", "No site between the atoms was calculated. Each relaxation kept its starting symmetry, so a lower form with less would have been missed. Zero-point motion and the entropy of vibrations are left out.", "In a compound the vacancy that binds most strongly may be a rare one, and the commonest may bind much less, or be repelled.", "The remaining notes are on the crystal's structure and ground state.", "A real form can lie above another if it is made at high pressure or temperature. DFT can also misrank two forms, as r²SCAN puts rutile above anatase, and hcp Co above bcc."], "caution": "Some of these results are doubtful; see the notes after them.", "values": {"replaces": "Al", "heat_of_solution_from_its_element_eV": 1.32, "chemical_potential_of_the_replaced_atom_for_that_heat_from_its_element_eV": 0.0, "heat_of_solution_at_saturation_eV": 2.27, "change_of_volume_Å3_per_solute_atom": 12.2, "strongest_binding_with_a_neighbouring_vacancy_eV": 0.48, "that_vacancy_is_of": "Cu"}, "structure": {"cell": {"a": 5.997, "c": 4.805}, "sites": [["Cu", "4a", 0, 0, 0.25], ["Al", "8h", 0.1594, 0.6594, 0]], "relaxed_in": "r²SCAN", "starting_structure": "a measured one from the Crystallography Open Database"}, "ground_state": {"method": "r²SCAN", "program": "dft", "energy_above_hull_meV_per_atom": 52, "magnetic_order": "none"}, "notes_on_the_results": {"notes": ["Its heat of solution on Al is 1.32 eV, counted from trigonal Te (space group P3_121). That is for the growth of the host that favours the solute most, with a chemical potential, counted from the element at 0 K, of 0.00 eV for Al, in equilibrium with solid Cu₂Al₃ from the Materials Project. It would be 2.72 eV on Cu, in the growth that favours each. At saturation the heat on Al is 2.27 eV, with chemical potentials, counted from the elements at 0 K, of −0.95 eV for Te and 0.00 eV for Al, in equilibrium with solid Cu₂Al₃ from the Materials Project and solid AlTe (structure by analogy). The higher that is, the less dissolves.", "Relaxing moves the nearest atoms: 4 Cu by 0.05 Å outwards on average; 3 Al by 0.14 Å outwards on average. By the cell's stress and the host's bulk modulus, each atom of Te would swell the crystal by 12.2 Å³, or 85% of a mean atom's volume. For the fixed cell's strain, 0.05 eV has been taken off its energy there. For so large a misfit, larger cells changed the heats by up to 0.2 eV in our tests. No moment was put on the solute.", "Its binding energy with a vacancy of Cu at 2.56 Å is 0.48 eV, so they attract. There the Te moves 0.21 Å towards the empty site. With other neighbours it is 0.42 eV for Al at 2.85 Å, 0.33 eV for Al at 2.70 Å, 0.31 eV for Al at 3.07 Å and 0.23 eV for Al at 3.19 Å, and no more for the rest. Each is counted from the solute and the vacancy in cells of their own, with every cell corrected for its strain.", "The remaining notes are on the crystal's structure and ground state.", "The crystal lies 52 meV per atom above another structure of this formula, one from the Materials Project in space group Fm-3m."]}, "run_times": {"this_property": ["Choice of a supercell: 2 s on 16 vCPUs (Intel Xeon).", "r²SCAN single point, 3 runs (6 atoms, 12×12×12 k-mesh): 9 to 13 s each on 4 vCPUs, summing to 32 s.", "r²SCAN single point, 20 runs: from 26 s (47 atoms, 3×3×3 k-mesh, spin-polarised) to 3.0 min (47 atoms, 6×6×6 k-mesh) on 16 vCPUs, summing to 26 min.", "r²SCAN relaxation in a fixed cell, 20 runs (3×3×3 k-mesh): from 16 s (47 atoms, 5 steps) to 63 s (47 atoms, 6 steps) on 16 vCPUs, summing to 11 min.", "Together these used 9.8 vCPU-hours.", "Its runs, timed or not, include those on the perfect crystal, but not any shared ones behind its elements' energies and its competing phases."]}}